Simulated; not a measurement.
{"formula": "Ca2Fe2O5", "space_group": "Ima2", "property": "spontaneous polarisation and its reversal", "method": {"name": "r²SCAN+U (U = 2.5 eV on Fe), by the Berry phase along a path from a relaxed non-polar structure, at 0 K", "program": "The DFT code, with our own scripts for that structure, the path, the branch and the barrier", "known_error": "In our tests on 22 ferroelectric phases, the polarisation at 0 K was typically 28% from the one measured at finite temperature and usually too high, by half or more in all five with barriers under 5 meV per atom. At worst it was 6.6 times the measured one in SrBi₂Ta₂O₉ and 3.5 times in Sn₂P₂S₆, or 1.9 and 2.3 times other published values, which we took up only after seeing those misses. No measurement tests the barrier or the field."}, "notes": ["The polarisation is the change from the reference, a non-polar structure halfway to the reversed crystal, on the one branch that the Berry phase follows over 7 points of a path from there to the crystal, which are interpolated and not relaxed. It is the charge that this route carries, and one that moves other atoms, or turns whole molecules, can give another size or the opposite sign.", "The reference was relaxed with its symmetry held, and is given with its own axes, origin and order of sites.", "The shifts of the crystal's sites run from the reference to the crystal, and are measured from the mean of the O atoms.", "The reference is the top of the path. Another route could be easier.", "The ideal field comes from the path's steepest slope of the energy against the polarisation, with the whole crystal turning over at once. Real crystals switch at far lower fields, by moving the walls between domains, if they don't break down first.", "Of six far references that were found, DFT was given only the two that a learned potential, PET-OMat, chose after relaxing each itself. No value here is the potential's.", "References were sought only in the cell of the crystal's magnetic order. An antipolar order that needs a larger cell wasn't tried, and could lie far lower, even below the crystal.", "Beside a near reference, a far one is taken for the top of the polar well only where a firm path with a low barrier leads to it.", "The remaining notes are on the crystal's structure and ground state.", "In our tests on oxides, the gap in r²SCAN with a U missed measured ones by 0.5 eV on average, and was about as often too wide as too narrow.", "r²SCAN+U can choose the wrong magnetic order, or give one to a crystal that really has none."], "caution": "Some of these results are doubtful; see the notes after them.", "values": {"spontaneous_polarisation_μC_per_cm2": 40.6, "switching_barrier_upper_bound_meV_per_atom": 71.8, "polar_well_depth_upper_bound_meV_per_atom": 71.8, "ideal_switching_field_upper_bound_MV_per_cm": 36.2, "its_components_along_the_axes_μC_per_cm2": {"c": 40.6}, "quanta_between_branches_μC_per_cm2": {"c": 38.9}, "shifts_along_the_polarisation_Å": {"Ca": 0.25, "Fe1": 0.18, "Fe2": 0.44, "O1": -0.37, "O2": 0.18, "O3": 0.0}, "reference_band_gap_eV": 0.97, "reference_energy_above_the_crystal_meV_per_atom": 71.8, "reference_structure": {"space_group": "Imma", "cell": {"a": 5.291, "b": 14.959, "c": 5.656}, "sites": [["Ca", "8h", 0, 0.106, 0.4723], ["Fe", "4a", 0, 0, 0], ["Fe", "4e", 0, 0.25, 0.9333], ["O", "4e", 0, 0.25, 0.6048], ["O", "8g", 0.25, 0.5143, 0.25], ["O", "8h", 0, 0.1391, 0.0687]]}}, "structure": {"cell": {"a": 14.662, "b": 5.623, "c": 5.425}, "sites": [["Ca", "8c", 0.107, 0.0264, 0], ["Fe", "4a", 0, 0, 0.4863], ["Fe", "4b", 0.25, 0.5679, 0.0356], ["O", "4b", 0.25, 0.6236, 0.3852], ["O", "8c", 0.0158, 0.7455, 0.2377], ["O", "8c", 0.1405, 0.0738, 0.4543]], "relaxed_in": "r²SCAN+U (U = 2.5 eV on Fe)", "starting_structure": "a calculated one from the Materials Project"}, "ground_state": {"method": "r²SCAN+U", "program": "dft", "energy_above_hull_meV_per_atom": 0, "magnetic_order": "antiferromagnetic"}, "notes_on_the_results": {"notes": ["Those differ slightly, which adds to the error of any difference between the runs, and can by itself fail a check.", "The path has a gap at every point that was calculated.", "Another reference, in space group P4/mmm, lies 217 meV per atom above the crystal. It gives no polarisation, since it came out with no gap, or one under 0.15 eV, which in a magnet may be a failing of the calculation.", "The search went on to far references, which take a large shear, or a shift of over 1.2 Å for some atom or 0.56 Å as a root mean square. Their paths' values are printed only for comparison, since a real crystal may well not switch by so long a route.", "A far one, in space group I4/mcm, lies 90.2 meV per atom above the crystal. Its unrelaxed path's barrier is 179 meV per atom, and it carries 37.1 μC/cm².", "A far one, in space group C2/c, lies 47.6 meV per atom above the crystal. Its unrelaxed path's barrier is 283 meV per atom, and it carries 76.0 μC/cm²."]}, "run_times": {"this_property": ["r²SCAN+U relaxation, 8 runs (36 atoms, spin-polarised): from 14 s (30 k-points, 2 steps) to 6.5 min (196 k-points, 16 steps) on 16 vCPUs (AMD EPYC), summing to 12 min.", "r²SCAN+U single point, 2 runs (36 atoms, 100 k-points, spin-polarised): 28 to 33 s each on 16 vCPUs (AMD EPYC).", "r²SCAN+U single point with band energies, 8 runs (36 atoms, 100 k-points, spin-polarised): from 23 s (bands at 10 k-points) to 63 s (bands at 56 k-points) on 16 vCPUs (AMD EPYC), summing to 5.7 min.", "r²SCAN+U single point with Berry-phase polarisation, 36 runs (36 atoms, 50 k-points, spin-polarised): 20 to 38 s each on 16 vCPUs (AMD EPYC), summing to 17 min.", "The learned potential PET-OMat, screening of polarisation-switching paths (36 atoms, 6 paths): 86 s on 4 vCPUs (AMD EPYC).", "r²SCAN+U single point with Berry-phase polarisation (36 atoms, 50 k-points, spin-polarised): 1.9 min on 16 vCPUs (AMD EPYC).", "Together these used 10 vCPU-hours."]}}